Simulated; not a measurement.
{"formula": "Sr2CaAg3", "space_group": "P-3m1", "property": "optical response and colour of a metal", "method": {"name": "r²SCAN", "program": "dft", "known_error": "In our tests on 21 metals, its reflectance near 633 nm missed the measured one by 4 percentage points in the median, but by 19 to 28 in copper, TiN and AuAl₂, and in an earlier test by 38 in VN."}, "notes": ["The spectrum is that of independent particles, without local fields or spin–orbit coupling. The free electrons' damping isn't calculated, but taken as 0.1 eV. The transitions between bands are smeared by 0.1 eV, and their lifetimes, which would smooth peaks and dips, are left out.", "A reflectance is a flat surface's at normal incidence, and the colour is that of its mirror reflection in daylight. They and ε are means over polarisations. The film is free-standing and has that mean ε, and the sunlight is AM1.5G. The sphere is far smaller than the wavelength, and a value for a range is a mean over photon energy. The dip is the lowest clear local minimum from 390 to 750 nm, and its place is only rough.", "r²SCAN puts the filled d bands of Ag too high, so any transitions from them begin too low, in a true metal by some tenths of an eV.", "The lowest plasmon is taken as the first energy at which ε₁ rises through zero with an ε₂ under 2, or under 5 if that zero is sharp. The strongest peak of energy loss can lie far higher."], "structure": {"cell": {"a": 5.418, "c": 13.293}, "sites": [["Sr", "1a", 0, 0, 0], ["Sr", "1b", 0, 0, 0.5], ["Sr", "2d", "1/3", "2/3", 0.1714], ["Ca", "2d", "1/3", "2/3", 0.6642], ["Ag", "2c", 0, 0, 0.2555], ["Ag", "2d", "1/3", "2/3", 0.418], ["Ag", "2d", "1/3", "2/3", 0.9096]], "relaxed_in": "r²SCAN", "starting_structure": "a calculated one from the Alexandria database"}, "values": {"unscreened_plasma_energy_of_free_electrons_eV": 5.01, "polarisation_of_plasmon_and_onset": "none, as they are those of the mean ε", "lowest_plasmon_eV": 7.11, "interband_onset_eV": null, "reflectance_percent": {"450 nm": 51, "550 nm": 49, "633 nm": 40, "650 nm": 39}, "permittivity_at_633_nm": {"ε1": -0.1, "ε2": 8.7}, "dip_in_reflectance": {"wavelength_nm": 650, "reflectance_percent": 39}, "interband_ε2": {"0.5 eV": 12, "0.75 eV": 4.0, "1 eV": 3.0, "1.25 eV": 3.3, "1.5 eV": 4.4, "2 eV": 9.0, "3 eV": 5.4, "5 eV": 3.2}, "plasmonic_quality_−ε1/ε2_at_633_nm": 0.01, "colour_CIELAB": {"L*": 75, "a*": -7, "b*": -3, "C*": 8}, "sunlight_absorbed_by_an_opaque_piece_percent": 36, "daylight_through_a_10_nm_film_percent": 40, "width_of_hyperbolic_range_eV": 0.0, "absorption_of_a_small_sphere_in_water_um2_per_um3": {"400 to 700 nm": 35, "700 to 1350 nm": 13}, "mean_interband_ε2_from_800_to_2500_nm": 4.3}, "ground_state": {"method": "r²SCAN", "program": "dft", "energy_above_hull_meV_per_atom": 63, "magnetic_order": "none"}, "notes_on_the_results": {"notes": ["The mean ε₁ first rises through zero at 4.19 eV, but with an ε₂ of 2.1 that is too damped to count as a plasmon. With such a loss a zero counts only if its width is under a fifth of its energy, and this one's width is 0.86 eV. The lowest zero that is sharp, or has little loss, is the plasmon at 7.11 eV. By axis, the lowest plasmons are: 7.11 eV (a zero at 4.18 eV is too damped) across c and 7.11 eV (a zero at 1.95 eV is too damped) along c.", "Up to 8 eV, the mean ε₂ of the transitions between bands has local peaks of 11 at 2.2 eV and 4.0 at 4.7 eV. It is already over 1 at 0.3 eV, the lowest energy that is looked at, so no onset is given. A clear window, in which it stays under 1 just above the plasmon, is looked for only where the plasmon lies under 5 eV.", "Between 0.5 and 5 eV, a small sphere of it in water absorbs with its most prominent peak at 3.67 eV, where its cross-section for each volume is 106 μm² per μm³ and ε is −2.0 + 2.8i. The sphere's plasmon needs ε₁ near −3.5 and a small ε₂.", "From 5.04 eV to 5.13 eV, ε₁ is negative for one polarisation and positive for another, and that is the widest of several such stretches. But to count as hyperbolic it has to be larger in size than ε₂ in both, and no such range is 0.05 eV wide. Within that stretch it comes nearest at 5.08 eV, where ε is −0.04 + 3.3i across c and 0.02 + 3.2i along c."]}, "run_times": {"this_property": ["r²SCAN single point with independent-particle optics (12 atoms, 243 k-points, 212 bands, k·p interpolation between the k-points): 3.4 min on 4 vCPUs (Intel Xeon)."]}}